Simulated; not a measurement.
{"formula": "BiCoRuO6", "space_group": "P312", "property": "magnetic ground state among collinear orders", "method": {"name": "r²SCAN+U (U = 2.3 eV on Co)", "program": "dft", "known_error": "On oxides and halides with a U in our tests, it told rightly whether a magnet has a net moment or is an antiferromagnet in 158 of 184, missed measured ordered moments by 0.3 μB on average, and gave an order to 10 of 11 that really have none. Its competing phases and elements may have used one too. Put on one zero, their energies agreed within 0.13 meV per atom in nine of ten, but about one magnetic run in fifty ended in another state."}, "notes": ["The moments are spins alone, and a site's is that within a sphere whose radius is about 0.4 of its atom's shortest bond. That holds only a third to three quarters of a 4d or 5d ion's spin.", "The values with spin–orbit coupling rest on a further run, with no atom moved and the spins started along c. All the others leave it out.", "The polarisation is averaged over about 0.1 eV.", "The magnetic orders were compared without spin–orbit coupling, which is strong on Ru, and can change which is lowest."], "caution": "Some of these results are doubtful; see the notes after them.", "structure": {"cell": {"a": 5.029, "c": 4.772}, "sites": [["Bi", "1a", 0, 0, 0], ["Co", "1d", "1/3", "2/3", 0.5], ["Ru", "1f", "2/3", "1/3", 0.5], ["O", "6l", 0.0054, 0.3737, 0.2796]], "relaxed_in": "r²SCAN+U (U = 2.3 eV on Co)", "starting_structure": "a calculated one from the Alexandria database"}, "values": {"magnetic_order": "ferromagnetic", "kind_of_order_is_decided_in_this_method": true, "net_moment_μB_per_formula_unit": 2.08, "magnetisation_T": 0.23, "site_moments_μB": {"Co": -0.03, "Ru": 1.24, "O": 0.07}, "spin_polarisation_at_fermi_level_percent": 85, "with_spin_orbit": {"sizes_of_spin_moments_μB": {"Ru": 1.22}, "net_spin_moment_μB_per_formula_unit": 2.07}, "without_it_on_the_same_k_points": {"sizes_of_spin_moments_μB": {"Ru": 1.24}, "net_spin_moment_μB_per_formula_unit": 2.09}, "list_of_orders": [{"order": "parallel spins", "energy_meV_per_magnetic_atom": 0}, {"order": "spins opposed in 2/3 of the Ru–Ru pairs at 5.03 Å", "energy_meV_per_magnetic_atom": 12.2}, {"order": "no moments", "energy_meV_per_magnetic_atom": 394}, {"order": "spins opposed in all of the Co–Ru pairs at 2.90 Å, all of the Co–Co pairs at 4.77 Å and none of the Ru–Ru pairs at 5.03 Å (1.2 μB on Co)", "energy_meV_per_magnetic_atom": 415}, {"order": "Co opposed to Ru (spins opposed in all of the Co–Ru pairs at 2.90 Å, none of the Co–Co pairs at 4.77 Å and none of the Ru–Ru pairs at 5.03 Å) (1.2 μB on Co)", "energy_meV_per_magnetic_atom": 502}]}, "ground_state": {"method": "r²SCAN+U", "program": "dft", "energy_above_hull_meV_per_atom": 9}, "notes_on_the_results": {"notes": ["By their coarse meshes of k-points, the list's energies can be several meV off.", "This is the lowest state found from 21 collinear starts. The list's distances and energies, per Ru, are from rougher runs with fewer k-points, on the structure relaxed from parallel spins. With the two compared states relaxed and with the full k-points, the best other state lies 13.7 meV per Ru higher. The list leaves out further states, from +440 up.", "A run that starts from free atoms' orbitals, with high parallel spins, ends instead in another metallic state. Before DFT's relaxation, which may have begun from a structure that a learned potential had relaxed, that lies 52 meV per atom above the lowest state that a search of the orbitals finds.", "The crystal comes out as a metal with its U, which suits insulators: a U favours moments, and an order of charges or orbitals that would open a gap can be missed."]}}